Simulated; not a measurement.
{"formula": "BaCa2SbP", "space_group": "P4mm", "property": "phonon spectrum", "method": {"name": "harmonic phonons by finite displacements in r²SCAN+rVV10", "program": "The DFT code for the forces and phonopy 4.13 for the interpolation, with our own scripts for the force constants and sums", "known_error": "In our tests of r²SCAN on insulators without moments, the highest optical frequency at Γ, without any longitudinal shift, was typically 1.3% from the measured one (91 crystals) and the entropy at 298 K 1.2% (62), with nine in ten within about 6 and 4%, but one soft polar mode was 30% too low."}, "notes": ["The force constants are from frozen waves at 7 distinct wavevectors, on a superlattice that is at least 14 Å across.", "The LO–TO splitting is from Born charges and ε∞ found by perturbation theory with r²SCAN.", "The optical frequencies at Γ are without the shift of the longitudinal modes.", "The sums over the modes are given whether or not the crystal survives to each temperature, and leave out anharmonicity and thermal expansion.", "An instability between the calculated wavevectors could be missed, as could a weak one to a uniform strain.", "The Debye temperature is that of a Debye spectrum with the same mean frequency, and can lie far from the usual one, which rests on the sound waves.", "The dispersion's lines are in the reciprocal axes of the conventional cell, and run from Γ up to the wave that doubles the primitive cell. A point with * is interpolated, which is least sure for the lowest branches, and can make a real mode imaginary. At ζ = 0 the longitudinal modes have their shift for that direction.", "The values leave out spin–orbit coupling.", "The remaining notes are on the crystal's structure and ground state.", "The gap in r²SCAN+rVV10 is typically 20 to 30% too narrow, by our tests."], "values": {"has_imaginary_modes": false, "highest_frequency_cm-1": 351, "optical_frequencies_at_gamma_cm-1": [58, 58, 93, 113, 113, 124, 163, 170, 170, 221, 325, 325], "highest_longitudinal_frequency_at_gamma_cm-1": 351, "frequencies_at_zone_boundary_cm-1": {"Z": [24, 24, 55, 55, 57, 88, 113, 113, 123, 156, 170, 170, 271, 325, 325], "R": [28, 46, 64, 70, 72, 91, 122, 139, 142, 157, 161, 214, 278, 288, 326], "A": [40, 40, 63, 79, 86, 86, 91, 135, 135, 206, 207, 223, 282, 282, 305], "X": [43, 60, 61, 68, 72, 98, 122, 131, 148, 157, 162, 192, 278, 296, 325], "M": [56, 56, 75, 77, 77, 82, 90, 132, 132, 176, 218, 223, 281, 281, 312]}, "dispersion_cm-1": {"(ζ, 0, 0)": {"ζ = 0": [0, 0, 0, 58, 68, 93, 113, 117, 124, 163, 170, 186, 221, 325, 351], "ζ = 1/8*": [13, 19, 32, 59, 70, 93, 114, 119, 132, 162, 169, 186, 224, 325, 347], "ζ = 1/4*": [29, 34, 54, 63, 74, 93, 117, 123, 147, 160, 165, 187, 233, 325, 336], "ζ = 3/8*": [41, 46, 64, 69, 71, 95, 120, 128, 150, 159, 161, 190, 255, 316, 325], "ζ = 1/2": [43, 60, 61, 68, 72, 98, 122, 131, 148, 157, 162, 192, 278, 296, 325]}, "(ζ, ζ, 0)": {"ζ = 0": [0, 0, 0, 58, 68, 93, 113, 117, 124, 163, 170, 186, 221, 325, 351], "ζ = 1/8*": [18, 28, 40, 57, 76, 93, 116, 125, 131, 161, 168, 188, 226, 321, 348], "ζ = 1/4*": [39, 49, 57, 58, 83, 93, 123, 127, 140, 163, 181, 195, 241, 309, 338], "ζ = 3/8*": [54, 55, 66, 68, 79, 89, 106, 130, 136, 174, 208, 209, 265, 292, 324], "ζ = 1/2": [56, 56, 75, 77, 77, 82, 90, 132, 132, 176, 218, 223, 281, 281, 312]}, "(0, 0, ζ)": {"ζ = 0": [0, 0, 0, 58, 58, 102, 113, 113, 124, 163, 170, 170, 264, 325, 325], "ζ = 1/8*": [10, 10, 20, 58, 58, 100, 113, 113, 124, 162, 170, 170, 265, 325, 325], "ζ = 1/4*": [18, 18, 38, 57, 57, 97, 113, 113, 124, 160, 170, 170, 268, 325, 325], "ζ = 3/8*": [23, 23, 52, 56, 56, 91, 113, 113, 123, 157, 170, 170, 270, 325, 325], "ζ = 1/2": [24, 24, 55, 55, 57, 88, 113, 113, 123, 156, 170, 170, 271, 325, 325]}}, "density_of_states": {"bin_width_cm-1": 20, "percent_of_modes": [0, 5, 11, 16, 8, 4, 13, 6, 6, 6, 4, 1, 3, 3, 3, 3, 7, 0]}, "mean_frequency_cm-1": 146, "mean_frequency_by_element_cm-1": {"Ba": 65, "Ca": 173, "Sb": 83, "P": 236}, "debye_temperature_of_the_mean_frequency_K": 280, "widest_gap_cm-1": 0, "zero_point_energy_meV_per_atom": 27.2, "vibrational_free_energy_meV_per_atom": {"50 K": 26, "100 K": 20, "200 K": -5, "298 K": -41, "600 K": -194, "1000 K": -457}, "vibrational_entropy_J_per_K_mol_atoms": {"50 K": 6.9, "100 K": 16.5, "200 K": 30.4, "298 K": 39.6, "600 K": 56.5, "1000 K": 69.2}, "isochoric_heat_capacity_J_per_K_mol_atoms": {"50 K": 10.3, "100 K": 17.3, "200 K": 22.2, "298 K": 23.6, "600 K": 24.6, "1000 K": 24.8}, "isochoric_specific_heat_at_298_K_J_per_g_K": 0.319, "mean_on_site_force_constant_N_per_m": {"Ba": 45, "Ca": 85, "Sb": 57, "P": 113}, "rms_displacement_along_one_axis_at_298_K_Å": {"Ba": 0.148, "Ca": 0.129, "Sb": 0.127, "P": 0.114}, "rms_displacement_along_one_axis_at_0_K_Å": {"Ba": 0.048, "Ca": 0.056, "Sb": 0.045, "P": 0.054}, "rms_displacement_by_axis_at_298_K_Å": {"Ba": {"c": 0.125, "perpendicular to c": 0.158}, "Ca": {"c": 0.16, "perpendicular to c": 0.11}, "Sb": {"c": 0.146, "perpendicular to c": 0.116}, "P": {"c": 0.13, "perpendicular to c": 0.105}}}, "structure": {"cell": {"a": 5.225, "c": 6.904}, "sites": [["Ba", "1a", 0, 0, 0], ["Ca", "2c", 0.5, 0, 0.4336], ["Sb", "1b", 0.5, 0.5, 0.1533], ["P", "1a", 0, 0, 0.5569]], "relaxed_in": "r²SCAN+rVV10", "starting_structure": "a calculated one from the Alexandria database"}, "ground_state": {"method": "r²SCAN+rVV10", "program": "dft", "energy_above_hull_meV_per_atom": 89, "magnetic_order": "none"}, "notes_on_the_results": {"notes": ["The zone's boundary is listed only where a wave doubles the cell. The softest mode there has 38% of its kinetic energy on Sb, 33% on Ba and 22% on Ca, and moves the atoms mostly perpendicular to c.", "The spectrum has no gap wider than 6 cm⁻¹."]}, "run_times": {"this_property": ["r²SCAN+rVV10 single point (5 atoms, 256 k-points): 19 s on 4 vCPUs (Intel Xeon).", "r²SCAN+rVV10 single point, 37 runs: from 6 s (5 atoms, 256 k-points) to 40 s (20 atoms, 64 k-points) on 16 vCPUs, summing to 9.8 min.", "r²SCAN DFPT permittivity and Born charges with their ground state (5 atoms, 72 k-points, further k-points of its own for the field's response): 21 s on 4 vCPUs (AMD EPYC).", "phonopy, phonon spectrum and thermal properties from given force constants (5 atoms): 1 s on 4 vCPUs (Intel Xeon).", "phonopy, phonon density of states from given force constants (5 atoms): 1 s on 4 vCPUs (Intel Xeon).", "phonopy, phonon dispersion from given force constants (5 atoms): 1 s on 4 vCPUs (Intel Xeon).", "Together these used 2.7 vCPU-hours."]}}